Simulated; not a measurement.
{"formula": "Ba2AgZn4Si3", "space_group": "P-4m2", "property": "optical response and colour of a metal", "method": {"name": "r²SCAN", "program": "dft", "known_error": "In our tests on 21 metals, its reflectance near 633 nm missed the measured one by 4 percentage points in the median, but by 19 to 28 in copper, TiN and AuAl₂, and in an earlier test by 38 in VN."}, "notes": ["The spectrum is that of independent particles, without local fields or spin–orbit coupling. The free electrons' damping isn't calculated, but taken as 0.1 eV. The transitions between bands are smeared by 0.1 eV, and their lifetimes, which would smooth peaks and dips, are left out.", "A reflectance is a flat surface's at normal incidence, and the colour is that of its mirror reflection in daylight. They and ε are means over polarisations. The film is free-standing and has that mean ε, and the sunlight is AM1.5G. The sphere is far smaller than the wavelength, and a value for a range is a mean over photon energy.", "The lowest plasmon is taken as the first energy at which ε₁ rises through zero with an ε₂ under 2, or under 5 if that zero is sharp. The strongest peak of energy loss can lie far higher. Over 8 eV ε₁ often grazes zero, so the plasmon can be many eV wide, and another zero could have counted. Its energy hasn't been tested against measurement."], "structure": {"cell": {"a": 4.48, "c": 10.463}, "sites": [["Ba", "2g", 0, 0.5, 0.2553], ["Ag", "1a", 0, 0, 0], ["Zn", "1c", 0.5, 0.5, 0.5], ["Zn", "1d", 0, 0, 0.5], ["Zn", "2g", 0, 0.5, 0.8716], ["Si", "1b", 0.5, 0.5, 0], ["Si", "2g", 0, 0.5, 0.6284]], "relaxed_in": "r²SCAN", "starting_structure": "a calculated one from the Alexandria database"}, "values": {"unscreened_plasma_energy_of_free_electrons_eV": 3.2, "least_unscreened_plasma_energy_over_polarisations_eV": 2.5, "polarisation_of_plasmon_and_onset": "across c", "lowest_plasmon_eV": 11.93, "interband_onset_eV": null, "reflectance_percent": {"450 nm": 54, "550 nm": 54, "633 nm": 53, "650 nm": 52}, "permittivity_at_633_nm": {"ε1": 6.6, "ε2": 23}, "interband_ε2": {"0.5 eV": 37, "0.75 eV": 21, "1 eV": 20, "1.25 eV": 21, "1.5 eV": 19, "2 eV": 23, "3 eV": 16, "5 eV": 6.4}, "colour_CIELAB": {"L*": 78, "a*": -2, "b*": 0, "C*": 2}, "sunlight_absorbed_by_an_opaque_piece_percent": 46, "daylight_through_a_10_nm_film_percent": 19, "width_of_hyperbolic_range_eV": 0.0, "absorption_of_a_small_sphere_in_water_um2_per_um3": {"400 to 700 nm": 12, "700 to 1350 nm": 5.6}, "mean_interband_ε2_from_800_to_2500_nm": 22}, "ground_state": {"method": "r²SCAN", "program": "dft", "energy_above_hull_meV_per_atom": 61, "magnetic_order": "none"}, "notes_on_the_results": {"notes": ["The free electrons' plasma energy is 3.20 eV (3.5 across c and 2.5 along c). The plasmon is given for light polarised across c, where the crystal conducts best. That polarisation's ε₁ first rises through zero at 0.99 eV, but with an ε₂ of 15 that is too damped to count as a plasmon. The lowest zero that is sharp, or has little loss, is the plasmon at 11.93 eV.", "Up to 8 eV, the mean ε₂ of the transitions between bands has a local peak of 24 at 2.2 eV. For light polarised across c, the ε₂ of the transitions between bands is already over 1 at 0.3 eV, the lowest energy that is looked at, so no onset is given. A clear window, in which it stays under 1 just above the plasmon, is looked for only where the plasmon lies under 5 eV.", "At 633 nm, depending on the polarisation, it reflects 52% across c and 54% along c, a contrast of 2 points.", "The absorption of a small sphere of it in water has no strong, clear peak between 0.5 and 5 eV, but rises to 83 μm² per μm³ by 5 eV. The sphere's plasmon needs ε₁ near −3.5 and a small ε₂.", "From 2.38 eV to 2.88 eV, ε₁ is negative for one polarisation and positive for another, and that is the widest of several such stretches. But to count as hyperbolic it has to be larger in size than ε₂ in both, and no such range is 0.05 eV wide. Within that stretch it comes nearest at 2.63 eV, where ε is −2.4 + 20i across c and 2.0 + 17i along c."]}, "run_times": {"this_property": ["r²SCAN single point with independent-particle optics (10 atoms, 294 k-points, 147-point k-mesh for the optics, 121 bands, k·p interpolation between the k-points): 84 s on 4 vCPUs (AMD EPYC)."]}}